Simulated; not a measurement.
{"material": "Sr₀.₅Pb₀.₅Hf₀.₂₅Ti₀.₇₅O₃/KTaO₃ on KTaO₃(001)", "family": "junctions of perovskite oxides", "design": {"substrate": "KTaO3", "face": "001", "first": "Sr0.5Pb0.5Hf0.25Ti0.75O3", "second": "KTaO3"}, "junction": "Sr₀.₅Pb₀.₅Hf₀.₂₅Ti₀.₇₅O₃/KTaO₃ on KTaO₃(001)", "structure": "perovskite", "substrate": "KTaO₃", "face": "(001)", "method": {"program": "dft", "version": "0.2.0 for most permittivities and relaxations of superlattices", "settings": "PAW at 520 eV. Each layer is relaxed in r²SCAN as a strained bulk crystal. Its band edges are those of a dielectric-dependent hybrid, which is PBE0 with its share of exact exchange set once to the inverse of the layer's electronic permittivity in r²SCAN. r²SCAN adds the shifts from a finer k-mesh and from spin–orbit coupling. The potentials at the atoms of an r²SCAN superlattice line up the two layers, whose middles are held while the interfaces relax, and the barriers are the mean of its two interfaces'."}, "check_against_measurements": {"summary": "The barrier for holes was compared with five measured junctions (Schafranek et al., 2011; Treske et al., 2015; Baniecki et al., 2017; Kim et al., 2019; Hoffmann et al., 2026), which are too few for a verdict. Two of the five are photoemission values that their authors think 0.3 and 0.4 eV too small, and two more junctions were left out since laboratories disagree. Its mean error was 0.58 eV in a value, more than the measured values' mean size of 0.34 eV, and 0.43 eV in a change between two junctions, which beats predicting no change (0.73 eV) only through one of the five. Two barriers calculated as 1.1 eV were measured as 0.16 and 0.30 eV, and one calculated as −0.54 eV as 0.15 eV. HSE06, which hadn't been chosen beforehand, did better on the same five, with 0.37 eV in a value and 0.16 eV in a change. The barrier for electrons did worse than predicting no change, with a mean error of 1.2 eV on six junctions, whose values were derived from valence offsets and gaps, or from tunnelling fits that their authors call underestimates (Kim et al., 2017 and 2019; Cho et al., 2021). Alloys and the gaps are unchecked.", "properties": {"barrier for holes": {"bar": "missed, with too few cases, an error in a change of 0.43 eV, against a bar of 0.35 and 0.73 for predicting no change, and an error in a value of 0.58 eV, against a bar of 0.17", "least_change_taken_as_resolved": "0.75 eV"}}, "failed": {"barrier for electrons": "an error in a change of 0.83 eV, against a bar of 0.13 and 0.27 for predicting no change"}}, "warnings": "An alloy is one small ordered cell, the interfaces are undoped, and the atoms don't vibrate. Whether a layer could be grown, or would relax its strain, separate or take another structure, is untested. Each bulk layer keeps a centre of inversion, so a ferroelectric is calculated unpolarised. The superlattice's free planes can polarise. In five junctions with a titanate, barring their moves in the plane changed the r²SCAN line-up by up to 0.05 eV. Relaxed in the DFT code's r²SCAN, eleven alloys' lattice constants lay from 0.1% below to 0.8% above the interpolated ones, so an alloy's strains can be out by that much. Two B cations in equal amounts are in rock-salt order, whose gap may be far from a random alloy's. The layers share an AO plane at one interface and a BO₂ plane at the other, and the barriers are the mean of the two. Those planes leave no charge even where the cations' valences differ, so any electron gas is left out.", "definitions": "The barrier for electrons is the second layer's conduction edge less the first's, and that for holes is the first's valence edge less the second's. Of the four methods, the last is the result, and the only one that the check against measurements speaks of. The substrate only sets the lattice in the plane. Strain is positive under tension, against a lattice that in an alloy is interpolated linearly between calculated ones.", "barriers_from_the_first_layer_into_the_second_eV": {"r²SCAN": {"electrons": 0.163, "holes": 0.663}, "HSE06": {"electrons": -0.0, "holes": 0.941}, "dielectric-dependent hybrid": {"electrons": 0.16, "holes": 1.068}, "that hybrid with spin–orbit coupling": {"electrons": 0.03, "holes": 1.076}}, "calculated_alignment": "between straddling and staggered, as one barrier is under 0.1 eV", "layers": [{"material": "Sr₀.₅Pb₀.₅Hf₀.₂₅Ti₀.₇₅O₃", "is_an_ordered_model_of_an_alloy": true, "strains_along_the_cell_vectors_in_the_plane_percent": [0.64, 0.64], "principal_strains_in_the_plane_percent": [0.64, 0.64], "strain_along_the_growth_percent": -0.25, "mean_bonds_A": {"Hf–O": 2.066, "Ti–O": 1.979}, "mean_B_O_B_angles_degrees": {"in the plane": 168.3, "across the plane": 168.2}, "electronic_permittivity_r2scan": 6.06, "share_of_exact_exchange": 0.165, "orbitals_of_the_edges_r2scan": {"valence": {"O 2p": 0.756, "Pb 6s": 0.24}, "conduction": {"Ti 3d": 0.995}}, "gap_eV": {"r²SCAN": 1.8, "HSE06": 2.639, "dielectric-dependent hybrid": 2.694, "that hybrid with spin–orbit coupling": 2.669}, "structure_before_relaxing_A": {"symbols": ["O", "O", "O", "O", "O", "O", "O", "O", "O", "O", "O", "O", "Hf", "Ti", "Ti", "Ti", "Sr", "Pb", "Sr", "Pb"], "cell": [[5.643, 0.0, 0.0], [0.0, 5.643, 0.0], [0.0, 0.0, 7.899607]], "positions": [[1.269675, 1.551825, -0.197478], [4.091175, 1.269675, 0.197478], [1.551825, 4.373325, -0.197478], [4.373325, 4.091175, 0.197478], [0.282168, 0.0, 1.974902], [2.539332, 2.8215, 1.974902], [1.269675, 1.551825, 4.147281], [4.091175, 1.269675, 3.752326], [1.551825, 4.373325, 4.147281], [4.373325, 4.091175, 3.752326], [-0.282168, 0.0, 5.924705], [3.103668, 2.8215, 5.924705], [0.0, 0.0, 0.0], [2.8215, 2.8215, 0.0], [0.0, 0.0, 3.949804], [2.8215, 2.8215, 3.949804], [2.8215, 0.0, 1.974902], [0.0, 2.8215, 1.974902], [2.8215, 0.0, 5.924705], [0.0, 2.8215, 5.924705]]}, "structure_after_relaxing_A": {"symbols": ["O", "O", "O", "O", "O", "O", "O", "O", "O", "O", "O", "O", "Hf", "Ti", "Ti", "Ti", "Sr", "Pb", "Sr", "Pb"], "cell": [[5.643, 0.0, 0.0], [0.0, 5.643, 0.0], [0.008667, -0.028538, 7.910379]], "positions": [[1.326222, 1.558258, 7.716024], [4.017449, 1.276546, 0.099392], [1.634217, 4.337916, 7.810987], [4.325445, 4.056203, 0.194355], [0.207639, 0.046926, 2.045694], [2.633289, 2.770116, 1.999447], [1.441157, 1.372531, 4.126472], [4.234041, 1.396397, 3.85349], [1.417625, 4.218064, 4.056889], [4.21051, 4.241931, 3.783907], [5.444027, -0.075465, 5.864686], [3.018377, 2.844345, 5.910932], [-0.0, 0.0, 0.0], [2.8215, 2.8215, 0.0], [0.004333, -0.014269, 3.95519], [2.825833, 2.807231, 3.95519], [2.820467, -0.029034, 2.025301], [-0.011539, 2.808026, 2.047844], [2.8312, 0.000496, 5.885078], [0.020205, 2.806436, 5.862535]]}}, {"material": "KTaO₃", "is_an_ordered_model_of_an_alloy": false, "strains_along_the_cell_vectors_in_the_plane_percent": [0.0, 0.0], "principal_strains_in_the_plane_percent": [0.0, 0.0], "strain_along_the_growth_percent": -0.0, "mean_bonds_A": {"Ta–O": 1.995}, "mean_B_O_B_angles_degrees": {"in the plane": 180.0, "across the plane": 180.0}, "electronic_permittivity_r2scan": 4.91, "share_of_exact_exchange": 0.204, "orbitals_of_the_edges_r2scan": {"valence": {"O 2p": 1.0}, "conduction": {"Ta 5d": 1.0}}, "gap_eV": {"r²SCAN": 2.626, "HSE06": 3.579, "dielectric-dependent hybrid": 3.922, "that hybrid with spin–orbit coupling": 3.775}, "structure_before_relaxing_A": {"symbols": ["O", "O", "O", "O", "O", "O", "O", "O", "O", "O", "O", "O", "Ta", "Ta", "Ta", "Ta", "K", "K", "K", "K"], "cell": [[5.643, 0.0, 0.0], [0.0, 5.643, 0.0], [0.0, 0.0, 7.98]], "positions": [[1.269675, 1.551825, -0.19951], [4.091175, 1.269675, 0.19951], [1.551825, 4.373325, -0.19951], [4.373325, 4.091175, 0.19951], [0.282136, 0.0, 1.995], [2.539364, 2.8215, 1.995], [1.269675, 1.551825, 4.18951], [4.091175, 1.269675, 3.79049], [1.551825, 4.373325, 4.18951], [4.373325, 4.091175, 3.79049], [-0.282136, 0.0, 5.985], [3.103636, 2.8215, 5.985], [0.0, 0.0, 0.0], [2.8215, 2.8215, 0.0], [0.0, 0.0, 3.99], [2.8215, 2.8215, 3.99], [2.8215, 0.0, 1.995], [0.0, 2.8215, 1.995], [2.8215, 0.0, 5.985], [0.0, 2.8215, 5.985]]}, "structure_after_relaxing_A": {"symbols": ["O", "O", "O", "O", "O", "O", "O", "O", "O", "O", "O", "O", "Ta", "Ta", "Ta", "Ta", "K", "K", "K", "K"], "cell": [[5.643, 0.0, 0.0], [0.0, 5.643, 0.0], [0.0, 0.0, 7.979833]], "positions": [[1.410542, 1.410984, 7.979311], [4.232042, 1.410516, 0.000522], [1.410958, 4.232484, 7.979311], [4.232458, 4.232016, 0.000522], [0.000791, -5.2e-05, 1.994958], [2.820709, 2.821448, 1.994958], [1.410542, 1.410984, 3.990439], [4.232042, 1.410516, 3.989395], [1.410958, 4.232484, 3.990439], [4.232458, 4.232016, 3.989395], [5.642209, 5.2e-05, 5.984875], [2.822291, 2.821552, 5.984875], [0.0, -0.0, 0.0], [2.8215, 2.8215, 0.0], [0.0, -0.0, 3.989917], [2.8215, 2.8215, 3.989917], [2.821659, -0.000217, 1.994958], [-0.000159, 2.821283, 1.994958], [2.821341, 0.000217, 5.984875], [0.000159, 2.821717, 5.984875]]}}], "superlattice": {"thicknesses_A": {"KTaO₃": 21.9, "Sr₀.₅Pb₀.₅Hf₀.₂₅Ti₀.₇₅O₃": 25.7}, "atoms_held": [1, 3, 6, 8, 11, 14, 17, 20, 23, 26, 29, 31, 34, 36, 39, 42, 45, 48, 51, 53, 56, 59, 63, 66, 70, 73, 76, 79, 82, 85, 89, 92, 95, 98, 102, 105, 108, 111, 115, 118], "structure_before_relaxing_A": {"symbols": ["O", "O", "O", "O", "O", "O", "O", "O", "O", "O", "O", "O", "O", "O", "O", "O", "O", "O", "O", "O", "O", "O", "O", "O", "O", "O", "O", "O", "O", "O", "O", "O", "O", "Ta", "Ta", "Ta", "Ta", "Ta", "Ta", "Ta", "Ta", "Ta", "Ta", "Ta", "K", "K", "K", "K", "K", "K", "K", "K", "K", "K", "K", "O", "O", "O", "O", "O", "O", "O", "O", "O", "O", "O", "O", "O", "O", "O", "O", "O", "O", "O", "O", "O", "O", "O", "O", "O", "O", "O", "O", "O", "O", "O", "O", "O", "O", "O", "O", "O", "O", "O", "Hf", "Hf", "Hf", "Ti", "Ti", "Ti", "Ti", "Ti", "Ti", "Ti", "Ti", "Ti", "Ti", "Sr", "Sr", "Sr", "Pb", "Pb", "Pb", "Sr", "Sr", "Sr", "Sr", "Pb", "Pb", "Pb"], "cell": [[5.643, 0.0, 0.0], [0.0, 5.643, 0.0], [0.028168, -0.092748, 47.653272]], "positions": [[1.43871, 1.318235, 47.65275], [1.410542, 1.410984, 7.979311], [1.410542, 1.410984, 15.959144], [4.232042, 1.410516, 7.980355], [4.232042, 1.410516, 15.960188], [1.439126, 4.139736, 47.65275], [1.410958, 4.232484, 7.979311], [1.410958, 4.232484, 15.959144], [4.232458, 4.232016, 7.980355], [4.232458, 4.232016, 15.960188], [5.643791, -5.2e-05, 1.994958], [5.643791, -5.2e-05, 9.974791], [5.643791, -5.2e-05, 17.954624], [2.820709, 2.821448, 1.994958], [2.820709, 2.821448, 9.974791], [2.820709, 2.821448, 17.954624], [1.410542, 1.410984, 3.990439], [1.410542, 1.410984, 11.970272], [1.410542, 1.410984, 19.950105], [4.232042, 1.410516, 3.989395], [4.232042, 1.410516, 11.969228], [4.232042, 1.410516, 19.949061], [1.410958, 4.232484, 3.990439], [1.410958, 4.232484, 11.970272], [1.410958, 4.232484, 19.950105], [4.232458, 4.232016, 3.989395], [4.232458, 4.232016, 11.969228], [4.232458, 4.232016, 19.949061], [5.642209, 5.2e-05, 5.984875], [5.642209, 5.2e-05, 13.964708], [2.822291, 2.821552, 5.984875], [2.822291, 2.821552, 13.964708], [2.822291, 2.821552, 21.944541], [-0.0, -0.0, -0.0], [5.643, -0.0, 7.979833], [5.643, -0.0, 15.959666], [2.8215, 2.8215, 7.979833], [2.8215, 2.8215, 15.959666], [5.643, -0.0, 3.989917], [5.643, -0.0, 11.96975], [5.643, -0.0, 19.949583], [2.8215, 2.8215, 3.989917], [2.8215, 2.8215, 11.96975], [2.8215, 2.8215, 19.949583], [2.821659, -0.000217, 1.994958], [2.821659, -0.000217, 9.974791], [2.821659, -0.000217, 17.954624], [5.642841, 2.821283, 1.994958], [5.642841, 2.821283, 9.974791], [5.642841, 2.821283, 17.954624], [2.821341, 0.000217, 5.984875], [2.821341, 0.000217, 13.964708], [5.643159, 2.821717, 5.984875], [5.643159, 2.821717, 13.964708], [5.643159, 2.821717, 21.944541], [1.319722, 1.579662, 23.72778], [1.328389, 1.551124, 31.638159], [1.337056, 1.522586, 39.548538], [4.019616, 1.269412, 24.021527], [4.028283, 1.240874, 31.931906], [4.03695, 1.212336, 39.842285], [4.017449, 1.276546, 0.099392], [1.627717, 4.35932, 23.822743], [1.636384, 4.330782, 31.733122], [1.645051, 4.302244, 39.643501], [4.327612, 4.049069, 24.11649], [4.336279, 4.020531, 32.026869], [4.344946, 3.991993, 39.937248], [4.325445, 4.056203, 0.194355], [0.209806, 0.039792, 25.967829], [0.218473, 0.011254, 33.878208], [0.22714, -0.017284, 41.788587], [2.635456, 2.762982, 25.921582], [2.644123, 2.734444, 33.831961], [2.65279, 2.705906, 41.74234], [1.443324, 1.365397, 28.048607], [1.451991, 1.336859, 35.958986], [1.460658, 1.308321, 43.869365], [4.236208, 1.389263, 27.775625], [4.244875, 1.360725, 35.686004], [4.253542, 1.332187, 43.596383], [1.419792, 4.21093, 27.979024], [1.428459, 4.182392, 35.889403], [1.437126, 4.153854, 43.799782], [4.212677, 4.234797, 27.706042], [4.221344, 4.206259, 35.616421], [4.230011, 4.177721, 43.5268], [5.437527, 5.588939, 21.876442], [5.446194, 5.560401, 29.786821], [5.454861, 5.531863, 37.6972], [5.463528, 5.503325, 45.607579], [3.020544, 2.837211, 29.833067], [3.029211, 2.808673, 37.743446], [3.037878, 2.780135, 45.653825], [5.645167, -0.007134, 23.922135], [5.653834, -0.035672, 31.832514], [5.662501, -0.06421, 39.742893], [2.823667, 2.814366, 23.922135], [2.832334, 2.785828, 31.832514], [2.841001, 2.75729, 39.742893], [2.8215, 2.8215, -0.0], [5.6495, -0.021403, 27.877325], [5.658167, -0.049941, 35.787704], [5.666834, -0.078479, 43.698083], [2.828, 2.800097, 27.877325], [2.836667, 2.771559, 35.787704], [2.845334, 2.743021, 43.698083], [2.822634, -0.036168, 25.947436], [2.831301, -0.064706, 33.857815], [2.839968, 5.549756, 41.768194], [5.633628, 2.800892, 25.969979], [5.642295, 2.772354, 33.880358], [5.650962, 2.743816, 41.790737], [2.8247, 0.0219, 21.896834], [2.833367, -0.006638, 29.807213], [2.842034, -0.035176, 37.717592], [2.850701, -0.063714, 45.627971], [0.022372, 2.799302, 29.78467], [0.031039, 2.770764, 37.695049], [0.039706, 2.742226, 45.605428]]}, "structure_after_relaxing_A": {"symbols": ["O", "O", "O", "O", "O", "O", "O", "O", "O", "O", "O", "O", "O", "O", "O", "O", "O", "O", "O", "O", "O", "O", "O", "O", "O", "O", "O", "O", "O", "O", "O", "O", "O", "Ta", "Ta", "Ta", "Ta", "Ta", "Ta", "Ta", "Ta", "Ta", "Ta", "Ta", "K", "K", "K", "K", "K", "K", "K", "K", "K", "K", "K", "O", "O", "O", "O", "O", "O", "O", "O", "O", "O", "O", "O", "O", "O", "O", "O", "O", "O", "O", "O", "O", "O", "O", "O", "O", "O", "O", "O", "O", "O", "O", "O", "O", "O", "O", "O", "O", "O", "O", "Hf", "Hf", "Hf", "Ti", "Ti", "Ti", "Ti", "Ti", "Ti", "Ti", "Ti", "Ti", "Ti", "Sr", "Sr", "Sr", "Pb", "Pb", "Pb", "Sr", "Sr", "Sr", "Sr", "Pb", "Pb", "Pb"], "cell": [[5.643, 0.0, 0.0], [0.0, 5.643, 0.0], [0.028168, -0.092748, 47.653272]], "positions": [[1.404817, 1.318749, 47.547668], [1.410542, 1.410984, 7.979311], [1.408279, 1.407445, 15.948494], [4.232042, 1.410516, 7.980355], [4.233907, 1.407597, 15.959997], [1.408976, 4.163339, 47.575036], [1.410958, 4.232484, 7.979311], [1.408463, 4.231497, 15.951969], [4.232458, 4.232016, 7.980355], [4.233942, 4.231117, 15.963721], [5.642782, 0.014393, 1.988728], [5.643791, -5.2e-05, 9.974791], [5.66111, 0.001885, 17.943084], [2.813096, 2.823326, 1.981494], [2.820709, 2.821448, 9.974791], [2.800736, 2.811018, 17.94572], [1.41285, 1.410615, 3.984584], [1.410542, 1.410984, 11.970272], [1.433789, 1.376998, 20.008546], [4.239156, 1.413091, 3.981452], [4.232042, 1.410516, 11.969228], [4.218714, 1.388075, 19.938883], [1.412197, 4.23899, 3.981001], [1.410958, 4.232484, 11.970272], [1.426624, 4.245131, 19.984566], [4.239708, 4.236788, 3.976963], [4.232458, 4.232016, 11.969228], [4.214164, 4.245925, 19.91972], [5.64234, 0.001629, 5.982654], [5.642209, 5.2e-05, 13.964708], [2.823907, 2.824583, 5.980879], [2.822291, 2.821552, 13.964708], [2.888081, 2.831992, 21.903008], [0.062075, 0.001876, 0.034784], [5.643, 0.0, 7.979833], [5.646576, -0.000276, 15.940546], [2.8215, 2.8215, 7.979833], [2.822405, 2.820341, 15.970052], [5.646827, 0.012178, 4.006614], [5.643, 0.0, 11.96975], [5.649396, -0.002221, 19.917159], [2.826362, 2.833057, 3.957069], [2.8215, 2.8215, 11.96975], [2.838217, 2.823997, 19.984531], [2.834265, 0.010041, 1.979893], [2.821659, -0.000217, 9.974791], [2.824227, -0.001738, 17.929632], [5.677597, 2.829016, 1.970707], [5.642841, 2.821283, 9.974791], [5.646822, 2.819052, 17.94357], [2.822938, 0.004082, 5.980536], [2.821341, 0.000217, 13.964708], [5.644616, 2.825918, 5.98033], [5.643159, 2.821717, 13.964708], [5.644405, 2.822648, 22.004064], [1.486872, 1.414742, 23.85607], [1.328389, 1.551124, 31.638159], [1.278937, 1.563965, 39.601885], [4.133282, 1.354014, 24.005172], [4.028283, 1.240874, 31.931906], [3.982694, 1.183294, 39.798875], [4.175967, 1.416766, -0.042628], [1.558246, 4.254766, 23.873019], [1.636384, 4.330782, 31.733122], [1.637634, 4.318428, 39.683944], [4.240304, 4.141738, 24.093036], [4.336279, 4.020531, 32.026869], [4.333206, 3.985352, 39.901921], [4.178168, 4.253055, -0.023766], [0.178195, -0.122111, 25.993334], [0.218473, 0.011254, 33.878208], [0.098517, 0.021333, 41.805205], [2.724391, 2.746131, 25.938566], [2.644123, 2.734444, 33.831961], [2.65632, 2.706077, 41.759552], [1.43565, 1.322888, 28.025349], [1.451991, 1.336859, 35.958986], [1.383357, 1.317086, 43.81585], [4.226374, 1.304612, 27.804777], [4.244875, 1.360725, 35.686004], [4.169418, 1.309112, 43.6989], [1.469999, 4.179753, 28.006761], [1.428459, 4.182392, 35.889403], [1.391041, 4.188861, 43.755991], [4.229063, 4.142431, 27.730219], [4.221344, 4.206259, 35.616421], [4.177425, 4.179911, 43.649646], [5.554182, 5.606696, 21.874915], [5.448935, 5.461765, 29.790014], [5.454861, 5.531863, 37.6972], [5.556444, 5.549819, 45.681799], [3.040853, 2.806016, 29.849328], [3.029211, 2.808673, 37.743446], [2.780456, 2.772731, 45.674244], [5.646106, 0.021226, 23.936798], [5.653834, -0.035672, 31.832514], [5.672011, -0.071992, 39.750602], [2.77623, 2.81912, 24.0092], [2.832334, 2.785828, 31.832514], [2.900101, 2.751223, 39.738101], [2.965578, 2.830777, 0.03938], [5.637914, 0.128085, 27.88495], [5.658167, -0.049941, 35.787704], [5.774923, -0.094114, 43.736873], [2.788348, 2.906644, 27.905608], [2.836667, 2.771559, 35.787704], [3.016382, 2.731185, 43.725793], [2.795483, 0.048126, 25.940128], [2.831301, -0.064706, 33.857815], [2.911247, 5.525827, 41.787599], [5.495618, 2.983447, 25.934669], [5.642295, 2.772354, 33.880358], [5.888773, 2.679724, 41.794974], [2.834331, 0.009437, 22.023823], [2.821079, 0.058352, 29.825963], [2.842034, -0.035176, 37.717592], [2.940805, -0.092053, 45.676186], [-0.049486, 2.928945, 29.796799], [0.031039, 2.770764, 37.695049], [0.313136, 2.716593, 45.667942]]}}, "run_times": ["r²SCAN relaxation of a strained layer in the DFT code, 4 runs (20 atoms): 20 to 240 s each on 16 vCPUs (AMD EPYC, Intel Xeon).", "r²SCAN bands and permittivity of a strained layer in the DFT code, 2 runs (20 atoms): 50 to 136 s each on 16 vCPUs (AMD EPYC, Intel Xeon).", "r²SCAN, HSE06, dielectric-dependent hybrid and spin–orbit levels of a strained layer in the DFT code, 2 runs (20 atoms): 105 to 353 s each on 16 vCPUs (AMD EPYC, Intel Xeon).", "r²SCAN relaxation of the superlattice (120 atoms): 1,213 s on 16 vCPUs (Intel Xeon)."]}